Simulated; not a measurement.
{"formula": "SnP2Se3S3", "space_group": "R3", "property": "Seebeck coefficient against doping and temperature", "of": {"carriers": "electrons"}, "method": {"name": "Boltzmann equation at a constant relaxation time, on HSE06's bands with spin–orbit coupling, as our own script fitted them to its levels and r²SCAN's", "program": "The DFT code and BoltzTraP2 26.3.1", "known_error": "In our only tests with gaps over 1 eV in r²SCAN, on three oxides and TiCoSb, whose gaps reach 2.2 eV, it fell short of all 14 measured coefficients, typically by a third."}, "notes": ["BoltzTraP2 interpolated the bands from 225 k-points that symmetry leaves distinct, and misses further points near the edges by about 1 meV.", "Each mass is that of one parabolic band with as many electrons and the same conductivity or Seebeck coefficient.", "The values without an axis are for grains of all orientations side by side.", "While one sign of carrier conducts, the coefficient depends on how the relaxation time changes with energy, and not on its length. The second set of values has scattering in proportion to the density of states, which in doped crystals missed measurements by more, nearly always falling short, and sometimes had the wrong sign.", "Doping only moves the Fermi level in the static crystal's bands, which is crude at 10²¹ per cm³. Phonon drag and polarons are left out, and whether the crystal can be so doped or so heated isn't calculated."], "caution": "Some of these results are doubtful; see the notes after them.", "structure": {"cell": {"a": 6.201, "c": 19.851}, "sites": [["Sn", "3a", 0, 0, 0], ["P", "3a", 0, 0, 0.2784], ["P", "3a", 0, 0, 0.3908], ["Se", "9b", 0.002, 0.3275, 0.7542], ["S", "9b", 0.0284, 0.6873, 0.917]], "relaxed_in": "r²SCAN+rVV10", "starting_structure": "a calculated one, made by putting other elements into a structure from the Materials Project or the Crystallography Open Database and relaxing it with the learned potential PET-OMat"}, "values": {"net_doping_per_cm3": [1e+18, 1e+19, 1e+20, 1e+21], "seebeck_coefficient_microvolt_per_K": {"300 K": [-368, -182, -82, -59], "600 K": [-511, -320, -181, -92], "900 K": [-624, -429, -253, -112]}, "seebeck_coefficient_with_scattering_by_density_of_states_microvolt_per_K": {"300 K": [-314, -131, 5, 6], "600 K": [-413, -219, -50, 45], "900 K": [-498, -301, -116, 28]}, "seebeck_coefficient_by_axis_microvolt_per_K": {"a": {"300 K": [-368, -181, -85, -59], "600 K": [-513, -323, -184, -93], "900 K": [-627, -432, -256, -112]}, "c": {"300 K": [-370, -184, -68, -50], "600 K": [-497, -305, -156, -87], "900 K": [-605, -410, -233, -109]}}, "conductivity_over_relaxation_time_1e18_per_ohm_m_s": {"300 K": [0.077, 0.75, 5.5, 27], "600 K": [0.056, 0.54, 4.2, 23], "900 K": [0.034, 0.33, 2.9, 18]}, "conductivity_over_relaxation_time_by_axis_1e18_per_ohm_m_s": {"a": {"300 K": [0.1, 0.97, 7.1, 36], "600 K": [0.072, 0.7, 5.4, 31], "900 K": [0.045, 0.44, 3.9, 25]}, "c": {"300 K": [0.033, 0.32, 2.4, 7.4], "600 K": [0.023, 0.22, 1.6, 6.8], "900 K": [0.013, 0.13, 1.1, 5.8]}}, "undoped_seebeck_coefficient_microvolt_per_K": {"900 K": -212}, "undoped_seebeck_coefficient_with_scattering_by_density_of_states_microvolt_per_K": {"900 K": -768}, "undoped_seebeck_coefficient_by_axis_microvolt_per_K": {"a": {"900 K": -155}, "c": {"900 K": -826}}, "undoped_conductivity_over_relaxation_time_1e18_per_ohm_m_s": {"900 K": 0.00083}, "undoped_conductivity_over_relaxation_time_by_axis_1e18_per_ohm_m_s": {"a": {"900 K": 0.0011}, "c": {"900 K": 0.00021}}, "undoped_carriers_of_each_sign_per_cm3": {"900 K": 1.5e+16}, "fermi_level_above_the_conduction_band_bottom_eV": {"300 K": [-0.04, 0.03, 0.16, 0.31], "600 K": [-0.16, -0.04, 0.1, 0.28], "900 K": [-0.34, -0.16, 0.03, 0.25]}, "conductivity_mass_in_electron_masses": {"300 K": [0.36, 0.37, 0.51, 1.1], "600 K": [0.51, 0.52, 0.67, 1.2], "900 K": [0.83, 0.84, 0.96, 1.5]}, "seebeck_mass_in_electron_masses": {"300 K": [0.38, 0.38, 0.62, 2.0], "600 K": [0.57, 0.6, 0.87, 1.6], "900 K": [0.92, 0.94, 1.1, 1.4]}, "highest_power_factor_over_relaxation_time_1e10_W_per_m_K2_s": {"300 K": 11, "600 K": 22, "900 K": 27}, "doping_at_that_power_factor_per_cm3": {"300 K": 5e+20, "600 K": 6e+20, "900 K": 5e+20}, "seebeck_coefficient_at_that_power_factor_microvolt_per_K": {"300 K": -80, "600 K": -120, "900 K": -157}, "with_a_coefficient_of_at_least_100_microvolt_per_K": {"highest_power_factor_over_relaxation_time_1e10_W_per_m_K2_s": {"300 K": 2.6}, "doping_at_that_power_factor_per_cm3": {"300 K": 2e+19}, "seebeck_coefficient_at_that_power_factor_microvolt_per_K": {"300 K": -128}}, "gap_of_these_bands_eV": 1.51}, "ground_state": {"method": "r²SCAN+rVV10", "program": "dft", "energy_above_hull_meV_per_atom": 8, "magnetic_order": "none"}, "notes_on_the_results": {"notes": ["The bands are r²SCAN's, corrected by a fit to HSE06's own levels at 37 k-points. Near the edges the fit misses a point that is left out of it by about 3 meV, on average.", "The bands have a gap of 1.51 eV, against a gap of 1.04 eV in r²SCAN with spin–orbit coupling.", "Within 0.3 eV of their bottom, the conduction bands have minima at Γ (one valley), at a point near k = (0.65, −0.36, 0.01) (2 valleys, in one spin–orbit branch, 0.22 eV higher) and at a point near k = (0.65, −0.35, 0.13) (2 valleys, in one spin–orbit branch, 0.25 eV higher). Here k is in the reciprocal axes of the conventional cell. Valleys with a barrier of under 15 meV between them count as one. Where the coupling parts the spins, a valley that is named for a point may lie beside it.", "The undoped values hang on the gap, and the coefficient above all on the assumption that electrons and holes have the same relaxation time. At 900 K they hold only for a perfect crystal, since a real one's defects can outnumber so few carriers. At 900 K the coefficient can be tens of μV/K off, since the sums count no state over 18 kT from the Fermi level. At 300 and 600 K the gap is too wide for the sums to give them.", "The highest power factor is sought among the dopings of 10¹⁷ to 10²¹ per cm³ that give the coefficient the carriers' own sign, and leave the Fermi level within 0.5 eV of the gap. At 300 K its coefficient is under 100 μV/K in size, so the carriers' own conduction of heat would leave a poor thermoelectric.", "The remaining notes are on the crystal's structure and ground state.", "At its size, the gap in r²SCAN+rVV10 is typically 20 to 40% too narrow, by our tests, and can be under half the real one."]}, "run_times": {"this_property": ["r²SCAN single point, 2 runs (9 atoms): 9 s (50 k-points) and 16 s (196 k-points) on 4 vCPUs (AMD EPYC).", "r²SCAN single point with band energies, 3 runs (9 atoms, 50 k-points): from 10 s (bands at 15 k-points) to 20 s (bands at 64 k-points) on 4 vCPUs (AMD EPYC), summing to 42 s.", "r²SCAN+SOC single point with band energies, 4 runs (9 atoms, 50 k-points): from 12 s (bands at 5 k-points) to 61 s (bands at 128 k-points) on 16 vCPUs (AMD EPYC), summing to 2.1 min.", "Gaussian-process model of a hybrid's correction to the bands, 3 runs: 1 to 2 s each on 4 vCPUs (Intel Xeon), summing to 5 s.", "HSE06+SOC single point with band energies, 2 runs (9 atoms, 25 k-points, light settings): 3.5 min (bands at 14 k-points) and 4.5 min (bands at 18 k-points) on 16 vCPUs (AMD EPYC).", "BoltzTraP2, band interpolation and Boltzmann transport (9 atoms, 10 bands, 225 irreducible k-points): 5 s on 4 vCPUs (Intel Xeon).", "BoltzTraP2, band interpolation and search for valleys (9 atoms, 10 bands, 225 irreducible k-points): 3 s on 4 vCPUs (Intel Xeon).", "Together these used 2.8 vCPU-hours."]}}